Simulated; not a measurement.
{"material": "amorphous Hf₀.₉Y₀.₁O₁.₉₅ on 4H-SiC", "family": "amorphous insulators on GaN and silicon carbide", "design": {"channel": "4H-SiC", "host": "Hf", "guest": "Y", "share": 0.1, "nitrogen": 0}, "what": "one cell of amorphous Hf₀.₉Y₀.₁O₁.₉₅", "formula": "Hf32Y4O70", "method": "Quenched from the melt with the learned potential PET-MAD, which also gave the vibrations, and relaxed with its cell in r²SCAN (our DFT code). The gap with vibrations is from one snapshot, so its difference from the gap at rest is noisy. A gap is at Γ. It passes over one filled level for every 20 anions, and up to as many empty ones that are spread over fewer than ten atoms. The optical permittivity is from r²SCAN in VASP.", "check_against_measurements": {"summary": "Barriers for holes were compared with 18 photoemission values from three groups, mostly of simple oxides on GaN. A change of insulator within one group's values was 0.63 eV off, against 1.03 eV for predicting no change, but among the metal oxides alone it was hardly better than predicting no change. Barriers for electrons failed the same check (1.6 eV off, no better than no change), and oxynitrides, the interface's own dipole and the other properties are unchecked.", "properties": {"barrier for holes": {"bar": "missed, with an error in a change of 0.63 eV, where 0.5 was allowed and predicting no change gives 1.03", "least_change_taken_as_resolved": "0.65 eV"}}, "failed": {"barrier for electrons": "an error in a change of 1.63 eV, against a bar of 0.50 and 1.60 for predicting no change"}}, "known_limit": "Against 12 measured cases on GaN and SiC, ten of this method's conduction edges were within about 0.8 eV, as often high as low. MgO's was about 3 eV too low, and that of an oxide of Al and Ti 1.5 eV too high. So a change in the barrier for electrons between insulators was no better than predicting none.", "caveats": ["By our own rule, a cell is partly crystallised if its cations' strongest Bragg peak is over half a perfect crystal's. Glassy ones have 0.15 to 0.4 of it, and some lie between.", "The hybrid's gaps of these glasses can miss those of real films by about 2 eV either way. Silica's is 9.9 eV against a measured 8.9 (Afanas'ev and Stesmans, 2000), and MgO's barriers on GaN are 2.3 eV for holes and 0.1 for electrons, against a measured 1.2 and 2.8 (Supardan and colleagues, 2019)."], "quench_ps": 14.4, "partly_crystallised": false, "density_g_cm3": 9.005, "optical_permittivity_zz": 4.305, "gap_ev": {"r2scan": 4.566, "hse06": 5.646, "dielectric_dependent_pbe0": 6.238, "dielectric_dependent_pbe0_with_vibrations": 5.957}, "cations": {"Hf": {"anions_around": 6.656, "median_bond_angstrom": 2.126}, "Y": {"anions_around": 7.5, "median_bond_angstrom": 2.331}}, "largest_force_left_ev_angstrom": 0.049, "structure_from_learned_potential": {"lattice_angstrom": [[10.981, 0.0, 0.0], [0.0, 10.981, 0.0], [0.0, 0.0, 10.981]], "sites_fractional": [["Hf", 0.8766, 0.8963, 0.7308], ["Hf", 0.3481, 0.3747, 0.863], ["Hf", 0.4927, 0.8981, 0.3677], ["O", 0.0977, 0.09, 0.9115], ["O", 0.6429, 0.5036, 0.2802], ["Y", 0.142, 0.8619, 0.0574], ["O", 0.4344, 0.4464, 0.717], ["Hf", 0.4123, 0.1014, 0.6157], ["O", 0.5832, 0.9677, 0.5367], ["O", 0.321, 0.2396, 0.7055], ["O", 0.7434, 0.2624, 0.7861], ["O", 0.0459, 0.6813, 0.0235], ["O", 0.625, 0.6504, 0.7006], ["Y", 0.6245, 0.6148, 0.9007], ["O", 0.5266, 0.6202, 0.0738], ["O", 0.6164, 0.1211, 0.946], ["O", 0.5383, 0.4258, 0.5222], ["O", 0.7838, 0.4137, 0.5963], ["O", 0.0756, 0.0664, 0.1256], ["Hf", 0.0, 0.7177, 0.3298], ["O", 0.2006, 0.4325, 0.6479], ["Hf", 0.8725, 0.5624, 0.0771], ["O", 0.721, 0.4616, 0.0448], ["O", 0.3575, 0.5787, 0.4901], ["O", 0.195, 0.4491, 0.4107], ["Y", 0.4643, 0.0835, 0.0951], ["Hf", 0.4343, 0.7752, 0.0869], ["Hf", 0.2731, 0.0985, 0.3492], ["O", 0.1673, 0.3103, 0.8808], ["Hf", 0.5379, 0.5816, 0.4199], ["Hf", 0.6955, 0.1822, 0.2706], ["O", 0.3331, 0.9283, 0.0141], ["O", 0.552, 0.3835, 0.8965], ["O", 0.2188, 0.5484, 0.8775], ["O", 0.8984, 0.7239, 0.7848], ["O", 0.6783, 0.8569, 0.3236], ["Hf", 0.2805, 0.6166, 0.3201], ["O", 0.6812, 0.8902, 0.7716], ["O", 0.3496, 0.4397, 0.0423], ["Hf", 0.1877, 0.8719, 0.5745], ["Hf", 0.0041, 0.0129, 0.2987], ["O", 0.7644, 0.7042, 0.0127], ["O", 0.8466, 0.0201, 0.8669], ["O", 0.7957, 0.7989, 0.5876], ["Hf", 0.5208, 0.4526, 0.1442], ["Hf", 0.7617, 0.9321, 0.4705], ["O", 0.8551, 0.686, 0.2227], ["Hf", 0.923, 0.0944, 0.0092], ["O", 0.0997, 0.1888, 0.322], ["O", 0.2489, 0.0196, 0.6976], ["Hf", 0.3334, 0.8878, 0.8294], ["O", 0.3558, 0.9764, 0.4837], ["O", 0.8731, 0.9505, 0.1299], ["O", 0.9445, 0.5976, 0.4678], ["O", 0.0339, 0.9313, 0.6499], ["Hf", 0.8063, 0.6124, 0.6413], ["Hf", 0.66, 0.0732, 0.7761], ["O", 0.5667, 0.2025, 0.658], ["O", 0.4608, 0.7646, 0.8907], ["O", 0.5804, 0.2726, 0.141], ["O", 0.1653, 0.7188, 0.4342], ["O", 0.9204, 0.8696, 0.3942], ["O", 0.7213, 0.2992, 0.3985], ["Hf", 0.801, 0.4662, 0.3877], ["O", 0.8973, 0.2689, 0.9492], ["Hf", 0.6133, 0.3838, 0.6961], ["Hf", 0.5456, 0.8138, 0.6617], ["O", 0.3097, 0.1818, 0.1878], ["O", 0.1672, 0.8167, 0.8629], ["O", 0.7967, 0.1789, 0.1211], ["O", 0.4797, 0.9989, 0.7603], ["O", 0.9944, 0.2471, 0.6917], ["Hf", 0.1101, 0.5569, 0.5583], ["O", 0.359, 0.9594, 0.2507], ["Hf", 0.3477, 0.3976, 0.5504], ["Hf", 0.909, 0.3807, 0.7995], ["O", 0.9548, 0.3569, 0.4387], ["Hf", 0.7462, 0.8267, 0.1511], ["O", 0.9033, 0.4478, 0.2276], ["Hf", 0.1483, 0.1759, 0.7574], ["O", 0.1354, 0.9906, 0.4276], ["O", 0.5771, 0.8892, 0.1065], ["O", 0.4094, 0.4875, 0.2814], ["Hf", 0.0684, 0.3724, 0.2998], ["O", 0.3492, 0.2187, 0.47], ["O", 0.1345, 0.7044, 0.659], ["Hf", 0.1804, 0.5315, 0.0534], ["O", 0.8365, 0.0869, 0.3724], ["O", 0.9767, 0.496, 0.9346], ["O", 0.1243, 0.3605, 0.1188], ["O", 0.7586, 0.4976, 0.7981], ["O", 0.1098, 0.5719, 0.2404], ["O", 0.7981, 0.046, 0.6241], ["O", 0.4371, 0.7295, 0.2867], ["Hf", 0.1949, 0.2064, 0.0454], ["O", 0.9826, 0.5258, 0.6961], ["O", 0.3565, 0.8083, 0.6644], ["Hf", 0.0683, 0.6532, 0.8308], ["O", 0.2719, 0.6855, 0.1211], ["O", 0.5301, 0.7544, 0.4911], ["O", 0.562, 0.0701, 0.297], ["Y", 0.853, 0.2249, 0.5444], ["O", 0.7139, 0.6011, 0.4768], ["O", 0.0832, 0.8518, 0.2386], ["Hf", 0.7012, 0.284, 0.9802], ["O", 0.3548, 0.1988, 0.9551]]}, "structure_after_r2scan": {"lattice_angstrom": [[10.977, 0.042, 0.109], [0.042, 10.801, 0.163], [0.109, 0.163, 11.183]], "sites_fractional": [["Hf", 0.8743, 0.897, 0.7265], ["Hf", 0.3464, 0.3793, 0.8654], ["Hf", 0.497, 0.8985, 0.3685], ["O", 0.0973, 0.0797, 0.9138], ["O", 0.6451, 0.5088, 0.281], ["Y", 0.1289, 0.8661, 0.051], ["O", 0.4288, 0.4463, 0.7153], ["Hf", 0.4135, 0.1006, 0.6156], ["O", 0.5848, 0.9678, 0.5339], ["O", 0.3223, 0.2365, 0.7065], ["O", 0.7406, 0.2599, 0.7867], ["O", 0.0473, 0.6708, 0.0245], ["O", 0.6224, 0.6475, 0.7001], ["Y", 0.6278, 0.6192, 0.9015], ["O", 0.534, 0.6287, 0.0787], ["O", 0.6085, 0.1209, 0.9435], ["O", 0.5371, 0.4248, 0.5243], ["O", 0.7827, 0.4127, 0.5957], ["O", 0.0636, 0.0783, 0.1282], ["Hf", 0.0011, 0.7189, 0.3278], ["O", 0.1957, 0.4267, 0.6484], ["Hf", 0.874, 0.5572, 0.0746], ["O", 0.7179, 0.4599, 0.0445], ["O", 0.3568, 0.5796, 0.4905], ["O", 0.196, 0.4493, 0.4149], ["Y", 0.4636, 0.0895, 0.0968], ["Hf", 0.435, 0.7833, 0.09], ["Hf", 0.2794, 0.1009, 0.352], ["O", 0.1654, 0.3052, 0.8815], ["Hf", 0.5386, 0.583, 0.4209], ["Hf", 0.6956, 0.187, 0.2693], ["O", 0.326, 0.9326, 0.0144], ["O", 0.552, 0.3862, 0.8889], ["O", 0.2165, 0.5405, 0.8825], ["O", 0.8978, 0.7224, 0.7834], ["O", 0.6836, 0.8592, 0.3229], ["Hf", 0.2822, 0.6198, 0.3253], ["O", 0.6797, 0.8857, 0.7701], ["O", 0.3614, 0.4486, 0.0404], ["Hf", 0.191, 0.8683, 0.5772], ["Hf", 0.0127, 0.0171, 0.3033], ["O", 0.7672, 0.7025, 0.0144], ["O", 0.8441, 0.0218, 0.8587], ["O", 0.7959, 0.7992, 0.5863], ["Hf", 0.5233, 0.4587, 0.1502], ["Hf", 0.7632, 0.9346, 0.4669], ["O", 0.8579, 0.6818, 0.224], ["Hf", 0.9177, 0.0892, 0.0032], ["O", 0.1061, 0.1908, 0.3249], ["O", 0.248, 0.0167, 0.6979], ["Hf", 0.3319, 0.8855, 0.8328], ["O", 0.3589, 0.9741, 0.4859], ["O", 0.8812, 0.9307, 0.1066], ["O", 0.9438, 0.5991, 0.4665], ["O", 0.0348, 0.9281, 0.6472], ["Hf", 0.8039, 0.6116, 0.6381], ["Hf", 0.6575, 0.0729, 0.7786], ["O", 0.5668, 0.202, 0.6593], ["O", 0.4587, 0.7646, 0.8995], ["O", 0.5778, 0.2748, 0.1402], ["O", 0.1631, 0.7201, 0.4354], ["O", 0.9243, 0.8703, 0.3944], ["O", 0.7259, 0.3016, 0.3959], ["Hf", 0.8033, 0.471, 0.3846], ["O", 0.8896, 0.2689, 0.95], ["Hf", 0.6098, 0.3856, 0.6975], ["Hf", 0.545, 0.8147, 0.6586], ["O", 0.3049, 0.183, 0.1869], ["O", 0.1667, 0.8094, 0.8649], ["O", 0.785, 0.1621, 0.1156], ["O", 0.4793, 0.995, 0.7583], ["O", 0.9933, 0.2421, 0.6937], ["Hf", 0.1072, 0.555, 0.5588], ["O", 0.3651, 0.9619, 0.2535], ["Hf", 0.3469, 0.3964, 0.5531], ["Hf", 0.9036, 0.3776, 0.7962], ["O", 0.9581, 0.3605, 0.4371], ["Hf", 0.7463, 0.8218, 0.1495], ["O", 0.9066, 0.4436, 0.2254], ["Hf", 0.1487, 0.1751, 0.7598], ["O", 0.1413, 0.9891, 0.4277], ["O", 0.5783, 0.8958, 0.1094], ["O", 0.4085, 0.486, 0.2844], ["Hf", 0.0734, 0.3766, 0.3007], ["O", 0.351, 0.2197, 0.4717], ["O", 0.1376, 0.6985, 0.661], ["Hf", 0.1949, 0.5396, 0.0607], ["O", 0.8408, 0.0897, 0.3665], ["O", 0.9617, 0.4975, 0.9235], ["O", 0.1298, 0.3674, 0.1184], ["O", 0.7546, 0.4954, 0.7943], ["O", 0.1155, 0.5727, 0.2446], ["O", 0.796, 0.0455, 0.618], ["O", 0.4413, 0.7299, 0.2898], ["Hf", 0.1901, 0.2065, 0.0471], ["O", 0.9786, 0.5237, 0.6926], ["O", 0.3581, 0.8042, 0.6723], ["Hf", 0.0652, 0.6468, 0.8309], ["O", 0.2738, 0.694, 0.1269], ["O", 0.5281, 0.7536, 0.4934], ["O", 0.5627, 0.0762, 0.3036], ["Y", 0.8548, 0.2274, 0.5437], ["O", 0.7128, 0.6025, 0.4759], ["O", 0.0882, 0.8561, 0.2365], ["Hf", 0.6951, 0.2832, 0.9773], ["O", 0.3537, 0.2028, 0.9595]]}, "run_times": ["r²SCAN and HSE06 on the channel's crystal in our DFT code (8 atoms): 8 s on 16 vCPUs (Intel Xeon).", "melt, quench and vibrations of the glass with PET-MAD, 6 runs (106 atoms): 2,317 to 2,906 s each on 4 vCPUs (AMD EPYC).", "r²SCAN relaxation of the glass in our DFT code, 6 runs (106 atoms): 122 to 735 s each on 16 vCPUs (AMD EPYC, Intel Xeon).", "levels of the glass in our DFT code, once with HSE06 and twice with dielectric-dependent PBE0, 6 runs (106 atoms): 489 to 1,132 s each on 16 vCPUs (AMD EPYC, Intel Xeon).", "melt and quench of the insulator on the channel with PET-MAD, 10 runs (286 atoms): 1,287 to 5,938 s each on 16 vCPUs (AMD EPYC).", "r²SCAN relaxation of the stack in our DFT code, 10 runs (382 atoms): 294 to 981 s each on 16 vCPUs (AMD EPYC, Intel Xeon)."]}